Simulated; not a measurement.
{"formula": "Ca2NpTaN5", "space_group": "Cmc2_1", "property": "Mössbauer parameters", "of": {"nucleus": "237Np"}, "method": {"name": "r²SCAN", "program": "dft", "known_error": "In our tests its isomer shifts missed 6 measured ones by 6 mm/s on average, of a range of 92."}, "notes": ["The parameters are for atoms at rest. They are calculated with harder PAW data than usual. Velocities are for the γ ray of 59.54 keV. The coupling is eQVzz, for the ground level's tabulated quadrupole moment Q of +3886 mb (Stone, IAEA, INDC(NDS)-0833, 2021).", "The isomer shift is against NpAl₂, from the density at the nucleus by a straight line that is fitted to the measured shifts of 6 sites. So few sites, of which only one is in a metal, make the known error itself unsure. The one of Np(VI) was missed by 16 mm/s when it was left out of the fit. We haven't compared this nucleus's calculated couplings with measured ones.", "Spin–orbit coupling is left out, which can move the gradients at and beside Np and Ta. In our tests it moved some heavy elements' by next to nothing, and Bi's in Bi₂Se₃ by over half.", "The gradients are those of the magnetic state, whose order, uneven filling of the orbitals or slight distortion can give a site a gradient or an asymmetry that the structure's symmetry forbids.", "The remaining notes are on the crystal's structure and ground state.", "A partly filled 5f shell has several states in r²SCAN, and a calculation can end in one that is up to 0.1 eV per atom above the lowest, with another gap and another ranking of the magnetic orders.", "The ground state's moments on neptunium are the spins alone, without the orbital moments that spin–orbit coupling brings. The real moments on neptunium, and their order, may be quite different, or they may vanish.", "r²SCAN puts the filled 5f levels of neptunium too high and the empty ones too low, so the real gap may be much wider than r²SCAN's.", "With spin–orbit coupling a gap in r²SCAN is usually too narrow, so it needn't be nearer the real one than the gap without.", "r²SCAN can choose the wrong magnetic order, or give one to a crystal that really has none."], "caution": "The crystal's structure or ground state is in some doubt; see the notes after the results.", "values": {"sites": {"Np": {"isomer_shift_mm_per_s": -48, "quadrupole_coupling_mm_per_s": null}}}, "structure": {"cell": {"a": 3.45, "b": 13.41, "c": 11.273}, "sites": [["Ca", "4a", 0, 0.082, 0], ["Ca", "4a", 0, 0.1466, 0.3703], ["Np", "4a", 0, 0.2246, 0.6404], ["Ta", "4a", 0, 0.4758, 0.2249], ["N", "4a", 0, 0.0599, 0.6446], ["N", "4a", 0, 0.2672, 0.0209], ["N", "4a", 0, 0.3004, 0.2498], ["N", "4a", 0, 0.383, 0.6692], ["N", "4a", 0, 0.4962, 0.8874]], "relaxed_in": "r²SCAN", "starting_structure": "a calculated one from the Alexandria database"}, "ground_state": {"method": "r²SCAN", "program": "dft", "energy_above_hull_meV_per_atom": 58, "magnetic_order": "antiferromagnetic"}, "notes_on_the_results": {"notes": ["At Np the calculation gives a quadrupole coupling eQVzz of +129.86 mm/s, from Vzz = +66.4 at 57° to its shortest bond (to N) and η = 0.51, with Vzz in 10²¹ V/m².", "No quadrupole coupling is given as a value, since the f shell may be partly filled, and this calculation can't be relied on for which of its orbitals are filled.", "No hyperfine field is given, since at Np it usually comes mostly from the 5f electrons' orbital moment, which needs spin–orbit coupling.", "The remaining notes are on the crystal's structure and ground state.", "The ground state's band edges weren't searched for again with spin–orbit coupling, so its gap with that may be too wide."]}, "run_times": {"this_property": ["r²SCAN single point with electric field gradients (36 atoms, 96 k-points, spin-polarised, 800 eV cutoff): 8.0 min on 16 vCPUs (Intel Xeon)."]}}